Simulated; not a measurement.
{"formula": "Ba2TlIn", "space_group": "Amm2", "property": "relaxed structure and formation energy", "method": {"name": "r²SCAN", "program": "our DFT code", "known_error": "On alloys and other crystals with few anions or none in our tests, it missed measured formation enthalpies by 0.05 eV per atom and volumes by 1.5% on average. Its competing phases and elements may have used any of our builds. Put on one zero, their energies agreed within 0.13 meV per atom in nine of ten, but about one magnetic run in fifty ended in another state."}, "notes": ["A learned potential took the relaxation's first steps, and DFT finished it. No distortion of lower symmetry was looked for, except any that an order of spins or orbitals brings, so the crystal may be unstable against one.", "The values with spin–orbit coupling rest on a further run, with no atom moved. All the others leave it out. In our tests on six compounds, our DFT code and VASP differed by 0.01 eV per atom on average in the coupling's effect on the formation energy.", "The hull is built from a list of measured and predicted phases of these elements, in the same method. Most of those were relaxed by a learned potential and then loosely by DFT, which in a few left the potential's cell as it was.", "Without spin–orbit coupling, which lowers free atoms of Tl, Pb, Bi and Po, the cohesive energy is too high.", "The states at the Fermi level are averaged over about 0.1 eV.", "A label such as Ba1 counts that element's sites, in the structure's order.", "The formation energy is relative to bcc Ba, hcp Tl and tetragonal In."], "structure": {"cell": {"a": 5.677, "b": 8.288, "c": 12.569}, "sites": [["Ba", "2a", 0, 0, 0], ["Ba", "2a", 0, 0, 0.4564], ["Ba", "2b", 0.5, 0, 0.2036], ["Ba", "2b", 0.5, 0, 0.6578], ["Tl", "4d", 0, 0.2082, 0.7465], ["In", "4e", 0.5, 0.2012, 0.9114]], "relaxed_in": "r²SCAN", "before_relaxation": {"source": "a calculated one from the Open Quantum Materials Database", "space_group": "Amm2", "cell": {"a": 5.838, "b": 8.372, "c": 12.388}, "sites": [["Ba", "2a", 0, 0, 0], ["Ba", "2a", 0, 0, 0.4653], ["Ba", "2b", 0.5, 0, 0.2098], ["Ba", "2b", 0.5, 0, 0.6717], ["Tl", "4d", 0, 0.2163, 0.7468], ["In", "4e", 0.5, 0.2101, 0.9264]]}}, "values": {"formation_energy_eV_per_atom": -0.553, "energy_above_hull_meV_per_atom": 3, "cohesive_energy_eV_per_atom": 2.69, "band_gap_eV": 0.0, "states_at_fermi_level_per_eV_per_atom": 0.26, "unenhanced_sommerfeld_coefficient_mJ_per_K2_per_mol_of_atoms": 0.62, "density_g_per_cm3": 6.67, "volume_Å3_per_atom": 36.96, "magnetic_order": "none", "formation_energy_with_spin_orbit_eV_per_atom": -0.576, "band_gap_with_spin_orbit_eV": 0.0, "states_at_fermi_level_with_spin_orbit_per_eV_per_atom": 0.28, "dimensions_of_bonding": 3, "is_polar": true, "nearest_neighbours_Å": {"In–In": 3.33, "Tl–Tl": 3.45, "Ba–In": 3.48, "Ba–Tl": 3.5}, "neighbours": {"Ba1": "4 In at 3.48 Å, 4 Tl (2 at 3.62 and 2 at 3.93 Å) and 4 Ba (2 at 3.82 and 2 at 4.18 Å) [distorted anticuboctahedron]", "Ba2": "4 Tl (2 at 3.58 and 2 at 4.03 Å), 6 Ba (2 at 3.80, 2 at 4.18 and 2 at 4.26 Å) and 4 In at 3.81 Å", "Ba3": "4 In (2 at 3.60 and 2 at 4.03 Å), 4 Tl at 3.77 Å and 6 Ba (2 at 3.82, 2 at 4.18 and 2 at 4.26 Å)", "Ba4": "4 Tl at 3.50 Å, 4 In (2 at 3.60 and 2 at 3.97 Å) and 4 Ba (2 at 3.80 and 2 at 4.18 Å) [distorted anticuboctahedron]", "Tl": "1 Tl at 3.45 Å, 8 Ba at 3.50 to 4.03 Å and 2 In at 3.52 Å", "In": "1 In at 3.33 Å, 8 Ba at 3.48 to 4.03 Å and 2 Tl at 3.52 Å"}, "lowest_mixture_of_other_formulas": [{"formula": "BaIn", "space_group": "Cmcm", "share_of_atoms": 0.5, "formation_energy_eV_per_atom": -0.579, "structure_is_from": "the Materials Project"}, {"formula": "BaTl", "space_group": "Cmcm", "share_of_atoms": 0.5, "formation_energy_eV_per_atom": -0.531, "structure_is_by_analogy": true}], "energy_above_that_mixture_meV_per_atom": 3}, "notes_on_the_results": {"notes": ["Another structure of this formula, one from OQMD in space group Ama2, is level with the crystal, and has nearly the same volume.", "No moments survive from a start with parallel spins.", "Its electrons could fill whole bands, but these overlap the next by at least 1.05 eV."]}, "run_times": {"relaxation_and_ground_state": ["The learned potential PET-MAD, first guess at the structure, which DFT may not use (8 atoms): 11 s on 4 vCPUs (AMD EPYC).", "Our DFT code, r²SCAN single point, 3 runs (8 atoms): from 11 s (120 k-points, light settings) to 40 s (120 k-points, spin-polarised, light settings) on 4 vCPUs, summing to 71 s.", "Our DFT code, r²SCAN relaxation, 2 runs (8 atoms): 27 s (175 k-points, 6 steps) and 41 s (288 k-points, 5 steps) on 16 vCPUs (Intel Xeon).", "Our DFT code, r²SCAN single point with band energies (8 atoms, 192 k-points, bands at 144 k-points): 23 s on 16 vCPUs (Intel Xeon).", "Our DFT code, r²SCAN single point with density of states (8 atoms, 75 k-points, 600-point k-mesh for the density of states): 43 s on 16 vCPUs (Intel Xeon).", "Our DFT code, r²SCAN+SOC single point with density of states (8 atoms, 75 k-points, 600-point k-mesh for the density of states): 59 s on 16 vCPUs (Intel Xeon).", "Together these used 57 vCPU-minutes."]}}